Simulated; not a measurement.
{"material": "amorphous SiZrO₄ on InGaSb₂", "family": "amorphous insulators on silicon, germanium and other cubic channels", "design": {"channel": "InGaSb2", "host": "Si", "guest": "Zr", "share": 0.5, "nitrogen": 0}, "what": "one periodic stack of amorphous SiZrO₄ and InGaSb₂(001), with two interfaces", "formula": "Ga24In24Zr29O128Sb40Si29", "method": "A stack is periodic, with two abrupt interfaces on InGaSb₂(001), and has no native oxide, interlayer, hydrogen or fixed charge. Both of the channel's faces end in Ga and In. The insulator has just enough extra anions to take the electrons of the faces' cut bonds. The channel is an unstrained, ordered cell of eight atoms, and not a random alloy. The insulator was melted and quenched between the faces by the learned potential PET-MAD, with every mass set to 25 u, under restraints that keep the channel whole, its back bonds free of anions, the anions apart and the film unpolarised. Then r²SCAN relaxed it for up to about eight steps at one k-point, with the channel's inner planes held, and lined up the two sides by the potentials at their atoms. The insulator's edges are medians over 6 cells of the glass alone, which PET-MAD quenched and r²SCAN relaxed. They are from PBE0 with 1/ε∞ of exact exchange, in one snapshot of PET-MAD's zero-point and 300 K vibrations. The channel's edges are HSE06's at r²SCAN's lattice, with the valence edge raised as spin–orbit coupling raises r²SCAN's. The code is our DFT code, but for the channel's lattice and spin–orbit shift and the glass's ε∞, which are VASP's.", "check_against_measurements": {"summary": "This method failed its check, against internal photoemission from one group on 12 channels and photoemission from seven groups on silicon. Between channels, a change in the insulator's conduction edge over the channel's valence edge was 0.68 eV off (root mean square), where 0.5 was allowed and predicting no change gives 0.70. A change of insulator was 0.69 eV off for electrons, against 0.64, and 0.87 for holes, against 0.92. Without silica, both were about twice as far off as predicting no change. Against internal photoemission, the conduction edges of insulators other than silica lay 0.5 eV too low on silicon, on average, and 0.5 eV too high on germanium. Barriers for holes were 0.7 eV too high on average, and Al₂O₃'s and HfO₂'s on silicon 0.9 to 2.3 eV too high. Nine of the alloy channels weren't compared, SiGe among them. The channel's gap, which the barrier for electrons subtracts, is unchecked, as are the density, the permittivity and the bonds.", "properties": {}}, "caveats": ["The potential feels no long-range field, and it sets where the ions near the interface end up, and so the interface's dipole. Melting eight pairs again in r²SCAN moved their mean barriers by up to 0.7 eV, and the standard errors leave that out.", "A stack has a gap if r²SCAN gives it over 0.3 eV at its one k-point. The others are averaged in, and the mean is unsound if they are the majority.", "By our own rule, a cell is partly crystallised if its cations' strongest Bragg peak is over half a perfect crystal's. Glassy ones have 0.15 to 0.4 of it, and some lie between.", "The hybrid's gaps of these glasses can miss those of real films by about 2 eV either way. Silica's is 9.9 eV against a measured 8.9 (Afanas'ev and Stesmans, 2000)."], "caution": "Some of these results are doubtful; see the notes after them.", "this_stack": {"electron_barrier_ev": 2.948, "hole_barrier_ev": 4.241, "r2scan_gap_at_one_k_point_ev": 0.885}, "mean_of_all_stacks": {"electron_barrier_ev": 3.239, "hole_barrier_ev": 3.949, "percent_with_a_gap": 100.0}, "partly_crystallised": false, "strongest_bragg_peak_of_the_cations": 0.182, "mean_atom_of_the_channel_faces": {"bonds_to_insulator_anions": 2.125, "bonds_to_insulator_cations": 0.125, "bonds_along_the_face": 0.0, "share_with_under_four_bonds": 0.062}, "largest_force_left_ev_angstrom": 0.117, "quench_ps": 13.8, "structure_from_learned_potential": {"lattice_angstrom": [[12.697, 0.0, 0.0], [0.0, 12.697, 0.0], [0.0, 0.0, 34.966]], "sites_fractional": [["Ga", 0.0206, 0.0118, 0.448], ["In", 0.2186, 0.2138, 0.4531], ["Ga", 0.023, 0.5246, 0.4532], ["In", 0.2186, 0.7298, 0.4528], ["Ga", 0.4798, 0.0063, 0.4457], ["In", 0.6897, 0.2464, 0.4609], ["Ga", 0.4671, 0.4982, 0.4493], ["In", 0.7068, 0.7954, 0.4697], ["Sb", 0.1129, 0.3716, 0.4099], ["Sb", 0.3735, 0.1351, 0.4035], ["Sb", 0.1112, 0.8683, 0.4039], ["Sb", 0.3749, 0.6351, 0.4046], ["Sb", 0.5998, 0.3785, 0.4061], ["Sb", 0.8761, 0.1382, 0.4149], ["Sb", 0.6051, 0.874, 0.4056], ["Sb", 0.8758, 0.6452, 0.4171], ["Ga", 0.9938, 0.2476, 0.3647], ["In", 0.2479, 0.9958, 0.362], ["Ga", 0.9894, 0.7405, 0.3632], ["In", 0.2475, 0.4951, 0.3636], ["Ga", 0.4999, 0.2499, 0.3602], ["In", 0.7554, 0.0044, 0.3662], ["Ga", 0.4976, 0.7473, 0.3606], ["In", 0.7583, 0.5077, 0.3676], ["Sb", 0.1164, 0.125, 0.3177], ["Sb", 0.3836, 0.375, 0.3177], ["Sb", 0.1164, 0.625, 0.3177], ["Sb", 0.3836, 0.875, 0.3177], ["Sb", 0.6164, 0.125, 0.3177], ["Sb", 0.8836, 0.375, 0.3177], ["Sb", 0.6164, 0.625, 0.3177], ["Sb", 0.8836, 0.875, 0.3177], ["Ga", 0.0, 0.0, 0.2723], ["In", 0.25, 0.25, 0.2723], ["Ga", 0.0, 0.5, 0.2723], ["In", 0.25, 0.75, 0.2723], ["Ga", 0.5, 0.0, 0.2723], ["In", 0.75, 0.25, 0.2723], ["Ga", 0.5, 0.5, 0.2723], ["In", 0.75, 0.75, 0.2723], ["Sb", 0.1164, 0.375, 0.227], ["Sb", 0.3836, 0.125, 0.227], ["Sb", 0.1164, 0.875, 0.227], ["Sb", 0.3836, 0.625, 0.227], ["Sb", 0.6164, 0.375, 0.227], ["Sb", 0.8836, 0.125, 0.227], ["Sb", 0.6164, 0.875, 0.227], ["Sb", 0.8836, 0.625, 0.227], ["Ga", 0.0, 0.25, 0.1816], ["In", 0.25, 0.0, 0.1816], ["Ga", 0.0, 0.75, 0.1816], ["In", 0.25, 0.5, 0.1816], ["Ga", 0.5, 0.25, 0.1816], ["In", 0.75, 0.0, 0.1816], ["Ga", 0.5, 0.75, 0.1816], ["In", 0.75, 0.5, 0.1816], ["Sb", 0.1164, 0.125, 0.1362], ["Sb", 0.3836, 0.375, 0.1362], ["Sb", 0.1164, 0.625, 0.1362], ["Sb", 0.3836, 0.875, 0.1362], ["Sb", 0.6164, 0.125, 0.1362], ["Sb", 0.8836, 0.375, 0.1362], ["Sb", 0.6164, 0.625, 0.1362], ["Sb", 0.8836, 0.875, 0.1362], ["Ga", 0.9967, 0.9968, 0.0894], ["In", 0.2405, 0.2581, 0.0932], ["Ga", 0.9976, 0.5087, 0.0901], ["In", 0.2671, 0.7318, 0.0898], ["Ga", 0.4981, 0.9997, 0.0928], ["In", 0.7601, 0.2401, 0.0913], ["Ga", 0.5069, 0.5001, 0.0877], ["In", 0.748, 0.751, 0.0882], ["Sb", 0.119, 0.3862, 0.046], ["Sb", 0.3737, 0.1268, 0.0527], ["Sb", 0.1108, 0.8476, 0.0529], ["Sb", 0.4034, 0.6302, 0.0352], ["Sb", 0.6189, 0.3575, 0.0475], ["Sb", 0.8971, 0.1321, 0.0398], ["Sb", 0.5962, 0.8719, 0.0444], ["Sb", 0.8844, 0.6265, 0.0417], ["Ga", 0.9989, 0.2955, 0.9931], ["In", 0.2422, 0.9855, 0.0169], ["Ga", 0.0179, 0.737, 0.9939], ["In", 0.3011, 0.4516, 0.0039], ["Ga", 0.4899, 0.2363, 0.0048], ["In", 0.6977, 0.0524, 0.0181], ["Ga", 0.454, 0.8148, 0.9815], ["In", 0.7814, 0.4574, 0.0049], ["O", 0.3322, 0.1915, 0.8185], ["O", 0.3006, 0.5154, 0.7051], ["O", 0.2451, 0.267, 0.9042], ["O", 0.8456, 0.1319, 0.7773], ["O", 0.0053, 0.3324, 0.7242], ["Zr", 0.6401, 0.7433, 0.5632], ["O", 0.827, 0.9468, 0.6528], ["O", 0.0779, 0.3962, 0.9105], ["O", 0.688, 0.2622, 0.8616], ["O", 0.5937, 0.8053, 0.7364], ["Zr", 0.0368, 0.6554, 0.6729], ["O", 0.5307, 0.0354, 0.6093], ["O", 0.2544, 0.6245, 0.9027], ["Si", 0.6404, 0.4659, 0.5145], ["Si", 0.5064, 0.7294, 0.755], ["Zr", 0.4171, 0.8183, 0.52], ["Zr", 0.3393, 0.1588, 0.875], ["O", 0.7321, 0.9462, 0.491], ["Zr", 0.703, 0.6304, 0.8248], ["Zr", 0.9269, 0.005, 0.7989], ["O", 0.5605, 0.938, 0.8786], ["O", 0.2229, 0.5623, 0.6348], ["Si", 0.5886, 0.5328, 0.9432], ["Si", 0.3269, 0.7201, 0.892], ["O", 0.973, 0.0355, 0.9272], ["O", 0.4775, 0.7804, 0.5733], ["Zr", 0.2576, 0.5339, 0.5139], ["O", 0.093, 0.2387, 0.9599], ["O", 0.3019, 0.3142, 0.5856], ["Si", 0.871, 0.698, 0.5444], ["Zr", 0.3723, 0.3896, 0.9225], ["O", 0.0596, 0.277, 0.5798], ["Zr", 0.6, 0.4536, 0.613], ["O", 0.1425, 0.8936, 0.5177], ["O", 0.9989, 0.2757, 0.6538], ["O", 0.391, 0.783, 0.9272], ["Si", 0.0731, 0.017, 0.7201], ["O", 0.3842, 0.9467, 0.4821], ["Si", 0.1159, 0.2778, 0.9165], ["O", 0.1401, 0.7658, 0.6612], ["O", 0.0375, 0.5775, 0.8734], ["O", 0.0329, 0.0476, 0.762], ["O", 0.4129, 0.6408, 0.6329], ["O", 0.8615, 0.223, 0.6037], ["Zr", 0.5348, 0.1936, 0.6412], ["O", 0.4761, 0.0763, 0.8354], ["Si", 0.035, 0.4573, 0.7239], ["Si", 0.4184, 0.1219, 0.7953], ["O", 0.3948, 0.5217, 0.7701], ["O", 0.1164, 0.4879, 0.7574], ["O", 0.8099, 0.7146, 0.5853], ["O", 0.5406, 0.6681, 0.7941], ["Si", 0.6294, 0.0074, 0.5801], ["Si", 0.8853, 0.8744, 0.6841], ["O", 0.7393, 0.1523, 0.5114], ["O", 0.3753, 0.0291, 0.7686], ["O", 0.5213, 0.8285, 0.6498], ["Zr", 0.4312, 0.8972, 0.6114], ["Zr", 0.4357, 0.5648, 0.8259], ["Zr", 0.2851, 0.901, 0.7614], ["O", 0.9852, 0.8666, 0.972], ["O", 0.1444, 0.0686, 0.4689], ["O", 0.692, 0.2401, 0.7401], ["O", 0.2465, 0.4569, 0.9477], ["Zr", 0.1215, 0.5478, 0.9198], ["O", 0.2532, 0.7466, 0.6001], ["O", 0.0107, 0.0969, 0.6161], ["Si", 0.0506, 0.7486, 0.7722], ["O", 0.4671, 0.3491, 0.6309], ["O", 0.8459, 0.3684, 0.5473], ["O", 0.7541, 0.6542, 0.7713], ["O", 0.6364, 0.4454, 0.9128], ["Si", 0.9896, 0.2298, 0.697], ["Si", 0.9751, 0.6567, 0.846], ["O", 0.5855, 0.0299, 0.5373], ["O", 0.5705, 0.1196, 0.9836], ["Si", 0.5641, 0.2495, 0.7372], ["O", 0.2782, 0.595, 0.8214], ["O", 0.223, 0.9075, 0.8102], ["O", 0.6335, 0.2896, 0.5986], ["Zr", 0.5795, 0.3733, 0.8693], ["O", 0.0096, 0.7738, 0.8603], ["O", 0.5831, 0.9309, 0.7994], ["O", 0.5911, 0.0931, 0.4666], ["O", 0.8498, 0.6276, 0.8446], ["Si", 0.0739, 0.0165, 0.5872], ["O", 0.1203, 0.916, 0.6096], ["Si", 0.3474, 0.2997, 0.6279], ["O", 0.7223, 0.0408, 0.7273], ["Si", 0.7289, 0.1463, 0.8728], ["O", 0.8797, 0.3558, 0.9781], ["O", 0.4649, 0.5004, 0.9466], ["Zr", 0.2768, 0.9379, 0.9223], ["Zr", 0.2407, 0.5827, 0.7688], ["O", 0.6781, 0.1409, 0.6586], ["Si", 0.0506, 0.947, 0.9459], ["O", 0.0182, 0.6526, 0.801], ["O", 0.1808, 0.3991, 0.5229], ["O", 0.5476, 0.508, 0.6666], ["O", 0.956, 0.4414, 0.4881], ["O", 0.9109, 0.5769, 0.5428], ["O", 0.0073, 0.0159, 0.852], ["Si", 0.9882, 0.2259, 0.6115], ["O", 0.9863, 0.9416, 0.6983], ["O", 0.3492, 0.9344, 0.5554], ["O", 0.4043, 0.0538, 0.9181], ["O", 0.6619, 0.8854, 0.5833], ["O", 0.3161, 0.7092, 0.5016], ["Si", 0.0135, 0.8903, 0.5224], ["O", 0.0682, 0.6368, 0.9621], ["O", 0.7256, 0.649, 0.6814], ["O", 0.2365, 0.0376, 0.8802], ["Si", 0.7815, 0.1495, 0.7384], ["O", 0.9688, 0.7744, 0.5351], ["O", 0.5076, 0.1903, 0.773], ["Zr", 0.2479, 0.0138, 0.5171], ["Zr", 0.8296, 0.6734, 0.7253], ["O", 0.9899, 0.7271, 0.7316], ["O", 0.461, 0.2673, 0.8938], ["Zr", 0.8039, 0.6145, 0.6316], ["Si", 0.9737, 0.0994, 0.8869], ["Zr", 0.5524, 0.0306, 0.9335], ["O", 0.8565, 0.1363, 0.8745], ["O", 0.6063, 0.5014, 0.5575], ["O", 0.3506, 0.917, 0.9787], ["Zr", 0.4606, 0.4884, 0.7156], ["O", 0.8075, 0.8375, 0.7192], ["O", 0.3546, 0.4674, 0.4798], ["O", 0.2676, 0.3615, 0.6573], ["O", 0.7649, 0.7234, 0.5191], ["O", 0.1147, 0.8874, 0.912], ["Zr", 0.5508, 0.6803, 0.6615], ["O", 0.3132, 0.5704, 0.567], ["O", 0.8112, 0.9061, 0.7936], ["Zr", 0.5551, 0.7755, 0.8968], ["O", 0.1605, 1.0, 0.9638], ["O", 0.1763, 0.731, 0.7602], ["Si", 0.307, 0.6299, 0.6076], ["O", 0.5164, 0.2102, 0.6968], ["O", 0.0541, 0.1965, 0.8874], ["O", 0.0275, 0.8603, 0.7928], ["O", 0.9866, 0.9729, 0.5572], ["O", 0.6557, 0.534, 0.9814], ["O", 0.4323, 0.6937, 0.8657], ["O", 0.3737, 0.1777, 0.6363], ["O", 0.2736, 0.1781, 0.5099], ["O", 0.6486, 0.3353, 0.5142], ["O", 0.5674, 0.5256, 0.4843], ["O", 0.729, 0.0847, 0.587], ["Si", 0.2285, 0.4777, 0.6693], ["O", 0.9597, 0.5866, 0.633], ["O", 0.1844, 0.9577, 0.7217], ["Zr", 0.745, 0.2544, 0.5596], ["O", 0.9588, 0.9252, 0.4832], ["O", 0.6888, 0.0644, 0.84], ["O", 0.6317, 0.6445, 0.6118], ["O", 0.4259, 0.452, 0.8674], ["O", 0.1056, 0.4873, 0.6843], ["O", 0.5933, 0.6511, 0.9255], ["O", 0.1644, 0.083, 0.5637], ["O", 0.937, 0.5388, 0.7154], ["O", 0.3885, 0.7764, 0.758], ["O", 0.6559, 0.7471, 0.8562], ["O", 0.7586, 0.5039, 0.5022], ["O", 0.5642, 0.8765, 0.9491], ["O", 0.8681, 0.1773, 0.7014], ["O", 0.5362, 0.3736, 0.7398], ["O", 0.395, 0.3161, 0.977], ["Si", 0.202, 0.8346, 0.6296], ["Si", 0.6668, 0.0472, 0.5013], ["Zr", 0.8068, 0.0964, 0.6402], ["O", 0.3032, 0.9023, 0.6431], ["O", 0.6758, 0.1053, 0.9124], ["Zr", 0.6932, 0.9131, 0.7578], ["Zr", 0.1951, 0.2675, 0.5505], ["O", 0.0732, 0.1342, 0.6993], ["O", 0.2647, 0.8231, 0.8763], ["O", 0.5687, 0.777, 0.509], ["O", 0.7488, 0.4701, 0.625], ["Si", 0.58, 0.9975, 0.8378], ["O", 0.1407, 0.594, 0.476], ["Si", 0.8717, 0.4698, 0.5204], ["O", 0.9077, 0.7555, 0.666], ["O", 0.6051, 0.5006, 0.833], ["O", 0.502, 0.6417, 0.7191], ["Zr", 0.1167, 0.8839, 0.8514]]}, "structure_after_r2scan": {"lattice_angstrom": [[12.697, 0.0, 0.0], [0.0, 12.697, 0.0], [0.0, 0.0, 34.966]], "sites_fractional": [["Ga", 0.0212, 0.0127, 0.4486], ["In", 0.2203, 0.2145, 0.4522], ["Ga", 0.0283, 0.5262, 0.4541], ["In", 0.2218, 0.7327, 0.4523], ["Ga", 0.4823, 0.0095, 0.4455], ["In", 0.6944, 0.2472, 0.4598], ["Ga", 0.4717, 0.5019, 0.4488], ["In", 0.7111, 0.796, 0.469], ["Sb", 0.1131, 0.3726, 0.4105], ["Sb", 0.375, 0.1369, 0.4033], ["Sb", 0.1109, 0.8698, 0.4044], ["Sb", 0.3771, 0.6382, 0.4047], ["Sb", 0.6003, 0.3791, 0.406], ["Sb", 0.8775, 0.1412, 0.4155], ["Sb", 0.6048, 0.875, 0.4058], ["Sb", 0.8786, 0.6473, 0.4182], ["Ga", 0.995, 0.249, 0.3642], ["In", 0.2487, 0.9959, 0.3622], ["Ga", 0.9903, 0.7414, 0.3629], ["In", 0.2491, 0.4959, 0.364], ["Ga", 0.501, 0.2509, 0.3597], ["In", 0.7561, 0.0057, 0.3665], ["Ga", 0.4986, 0.7489, 0.3599], ["In", 0.7596, 0.5093, 0.3681], ["Sb", 0.1164, 0.125, 0.3177], ["Sb", 0.3836, 0.375, 0.3177], ["Sb", 0.1164, 0.625, 0.3177], ["Sb", 0.3836, 0.875, 0.3177], ["Sb", 0.6164, 0.125, 0.3177], ["Sb", 0.8836, 0.375, 0.3177], ["Sb", 0.6164, 0.625, 0.3177], ["Sb", 0.8836, 0.875, 0.3177], ["Ga", 0.0, 0.0, 0.2723], ["In", 0.25, 0.25, 0.2723], ["Ga", 0.0, 0.5, 0.2723], ["In", 0.25, 0.75, 0.2723], ["Ga", 0.5, 0.0, 0.2723], ["In", 0.75, 0.25, 0.2723], ["Ga", 0.5, 0.5, 0.2723], ["In", 0.75, 0.75, 0.2723], ["Sb", 0.1164, 0.375, 0.227], ["Sb", 0.3836, 0.125, 0.227], ["Sb", 0.1164, 0.875, 0.227], ["Sb", 0.3836, 0.625, 0.227], ["Sb", 0.6164, 0.375, 0.227], ["Sb", 0.8836, 0.125, 0.227], ["Sb", 0.6164, 0.875, 0.227], ["Sb", 0.8836, 0.625, 0.227], ["Ga", 0.0, 0.25, 0.1816], ["In", 0.25, 0.0, 0.1816], ["Ga", 0.0, 0.75, 0.1816], ["In", 0.25, 0.5, 0.1816], ["Ga", 0.5, 0.25, 0.1816], ["In", 0.75, 0.0, 0.1816], ["Ga", 0.5, 0.75, 0.1816], ["In", 0.75, 0.5, 0.1816], ["Sb", 0.1164, 0.125, 0.1362], ["Sb", 0.3836, 0.375, 0.1362], ["Sb", 0.1164, 0.625, 0.1362], ["Sb", 0.3836, 0.875, 0.1362], ["Sb", 0.6164, 0.125, 0.1362], ["Sb", 0.8836, 0.375, 0.1362], ["Sb", 0.6164, 0.625, 0.1362], ["Sb", 0.8836, 0.875, 0.1362], ["Ga", 0.9978, 0.9974, 0.0897], ["In", 0.2409, 0.2583, 0.0933], ["Ga", 0.999, 0.5093, 0.0899], ["In", 0.2671, 0.7314, 0.0899], ["Ga", 0.4976, 0.0002, 0.0924], ["In", 0.7584, 0.2421, 0.091], ["Ga", 0.5061, 0.5008, 0.0882], ["In", 0.7513, 0.7461, 0.0878], ["Sb", 0.1212, 0.387, 0.0454], ["Sb", 0.3781, 0.1316, 0.0521], ["Sb", 0.1157, 0.854, 0.0516], ["Sb", 0.4083, 0.6334, 0.036], ["Sb", 0.6221, 0.364, 0.0463], ["Sb", 0.9009, 0.135, 0.0396], ["Sb", 0.5998, 0.8755, 0.0428], ["Sb", 0.8904, 0.6294, 0.0403], ["Ga", 0.0025, 0.2975, 0.9922], ["In", 0.2458, 0.9941, 0.0159], ["Ga", 0.0247, 0.7467, 0.9935], ["In", 0.3017, 0.4586, 0.0044], ["Ga", 0.4943, 0.2419, 0.0044], ["In", 0.7044, 0.0552, 0.0155], ["Ga", 0.4659, 0.837, 0.981], ["In", 0.7857, 0.4611, 0.0041], ["O", 0.343, 0.2056, 0.8157], ["O", 0.3071, 0.5297, 0.707], ["O", 0.2525, 0.2771, 0.903], ["O", 0.8625, 0.1438, 0.7746], ["O", 0.0113, 0.3382, 0.7223], ["Zr", 0.6423, 0.7486, 0.5629], ["O", 0.8363, 0.9572, 0.6531], ["O", 0.087, 0.4072, 0.9101], ["O", 0.6973, 0.275, 0.8589], ["O", 0.6044, 0.811, 0.7351], ["Zr", 0.0428, 0.6638, 0.6737], ["O", 0.5293, 0.0421, 0.6074], ["O", 0.2634, 0.6395, 0.9032], ["Si", 0.6466, 0.4695, 0.5132], ["Si", 0.5155, 0.7379, 0.7541], ["Zr", 0.4204, 0.8221, 0.5196], ["Zr", 0.3464, 0.1721, 0.8724], ["O", 0.7351, 0.9475, 0.4901], ["Zr", 0.7114, 0.6428, 0.8251], ["Zr", 0.9407, 0.0159, 0.7966], ["O", 0.567, 0.9516, 0.876], ["O", 0.2274, 0.5694, 0.6356], ["Si", 0.5979, 0.5439, 0.9424], ["Si", 0.3361, 0.7344, 0.8918], ["O", 0.9799, 0.045, 0.925], ["O", 0.4807, 0.7838, 0.573], ["Zr", 0.2633, 0.5394, 0.5139], ["O", 0.1011, 0.2477, 0.9589], ["O", 0.2802, 0.3055, 0.5903], ["Si", 0.8725, 0.7012, 0.5452], ["Zr", 0.3823, 0.3987, 0.9233], ["O", 0.0474, 0.2761, 0.5743], ["Zr", 0.5983, 0.4625, 0.6116], ["O", 0.145, 0.8959, 0.518], ["O", 0.009, 0.2831, 0.6509], ["O", 0.3998, 0.7992, 0.9265], ["Si", 0.0838, 0.0265, 0.7191], ["O", 0.3869, 0.9507, 0.4823], ["Si", 0.1243, 0.2883, 0.9156], ["O", 0.1485, 0.7716, 0.6624], ["O", 0.0464, 0.5909, 0.8733], ["O", 0.0527, 0.0588, 0.762], ["O", 0.415, 0.6503, 0.6331], ["O", 0.8586, 0.228, 0.6058], ["Zr", 0.5394, 0.2082, 0.6399], ["O", 0.4885, 0.0909, 0.8315], ["Si", 0.0403, 0.4634, 0.7245], ["Si", 0.4286, 0.1362, 0.7919], ["O", 0.4005, 0.5282, 0.771], ["O", 0.121, 0.4916, 0.7585], ["O", 0.8119, 0.7213, 0.586], ["O", 0.5467, 0.6799, 0.794], ["Si", 0.6292, 0.0132, 0.5793], ["Si", 0.8949, 0.8827, 0.6837], ["O", 0.7432, 0.1544, 0.5113], ["O", 0.3835, 0.042, 0.7662], ["O", 0.5264, 0.8336, 0.6495], ["Zr", 0.4351, 0.9026, 0.6104], ["Zr", 0.4427, 0.5769, 0.826], ["Zr", 0.2958, 0.9127, 0.7588], ["O", 0.9927, 0.8744, 0.9694], ["O", 0.1443, 0.0713, 0.4697], ["O", 0.7057, 0.2518, 0.7394], ["O", 0.2562, 0.4678, 0.9472], ["Zr", 0.1308, 0.559, 0.9196], ["O", 0.2538, 0.752, 0.5997], ["O", 0.0113, 0.1016, 0.6151], ["Si", 0.0601, 0.7562, 0.7707], ["O", 0.4628, 0.3601, 0.6214], ["O", 0.8481, 0.3707, 0.5481], ["O", 0.7602, 0.6667, 0.7711], ["O", 0.6453, 0.4563, 0.9118], ["Si", 0.9965, 0.2378, 0.694], ["Si", 0.9854, 0.6694, 0.8453], ["O", 0.5885, 0.033, 0.536], ["O", 0.5759, 0.1269, 0.9818], ["Si", 0.5798, 0.2754, 0.7368], ["O", 0.2856, 0.6086, 0.8211], ["O", 0.2344, 0.9146, 0.8078], ["O", 0.6376, 0.2951, 0.5996], ["Zr", 0.5882, 0.3854, 0.8682], ["O", 0.02, 0.7874, 0.8586], ["O", 0.5941, 0.9402, 0.7974], ["O", 0.5956, 0.0962, 0.4658], ["O", 0.8597, 0.6424, 0.8437], ["Si", 0.0749, 0.019, 0.5873], ["O", 0.1222, 0.9219, 0.6116], ["Si", 0.3468, 0.3075, 0.6289], ["O", 0.7343, 0.0504, 0.7266], ["Si", 0.7378, 0.1592, 0.8703], ["O", 0.8856, 0.3613, 0.9767], ["O", 0.4763, 0.5065, 0.9476], ["Zr", 0.2846, 0.9521, 0.9208], ["Zr", 0.2458, 0.5884, 0.7688], ["O", 0.6671, 0.1327, 0.6601], ["Si", 0.0575, 0.9564, 0.9439], ["O", 0.0307, 0.6623, 0.8007], ["O", 0.1868, 0.4054, 0.5235], ["O", 0.5454, 0.5108, 0.6663], ["O", 0.9657, 0.4462, 0.491], ["O", 0.9078, 0.5784, 0.546], ["O", 0.0177, 0.0278, 0.8501], ["Si", 0.9866, 0.2292, 0.6096], ["O", 0.9927, 0.9495, 0.7008], ["O", 0.3522, 0.9371, 0.5554], ["O", 0.4105, 0.0683, 0.9156], ["O", 0.6626, 0.8915, 0.5835], ["O", 0.3187, 0.714, 0.5018], ["Si", 0.0163, 0.8909, 0.5228], ["O", 0.0778, 0.6448, 0.9625], ["O", 0.7339, 0.652, 0.6805], ["O", 0.2448, 0.0496, 0.8772], ["Si", 0.7929, 0.1595, 0.737], ["O", 0.9726, 0.7739, 0.5353], ["O", 0.5147, 0.2028, 0.7672], ["Zr", 0.2495, 0.0171, 0.5167], ["Zr", 0.8351, 0.6778, 0.725], ["O", 0.9961, 0.732, 0.7309], ["O", 0.4691, 0.2785, 0.8923], ["Zr", 0.8073, 0.6142, 0.6306], ["Si", 0.9821, 0.1104, 0.885], ["Zr", 0.5596, 0.0464, 0.9306], ["O", 0.8654, 0.1476, 0.8722], ["O", 0.6136, 0.5081, 0.556], ["O", 0.3576, 0.933, 0.977], ["Zr", 0.4703, 0.4927, 0.7176], ["O", 0.8157, 0.8423, 0.7179], ["O", 0.361, 0.4723, 0.4804], ["O", 0.2799, 0.3737, 0.661], ["O", 0.7676, 0.7259, 0.5195], ["O", 0.1238, 0.9003, 0.9098], ["Zr", 0.5527, 0.6862, 0.6611], ["O", 0.3188, 0.5754, 0.5676], ["O", 0.8231, 0.9187, 0.7916], ["Zr", 0.5637, 0.7894, 0.8962], ["O", 0.1662, 0.0101, 0.9623], ["O", 0.1844, 0.736, 0.758], ["Si", 0.3098, 0.6366, 0.6076], ["O", 0.5335, 0.2665, 0.6935], ["O", 0.0615, 0.2082, 0.8863], ["O", 0.0379, 0.8694, 0.7903], ["O", 0.9882, 0.9713, 0.5581], ["O", 0.6695, 0.5484, 0.9794], ["O", 0.4404, 0.707, 0.8653], ["O", 0.3818, 0.1903, 0.6417], ["O", 0.273, 0.1813, 0.5097], ["O", 0.6522, 0.3386, 0.5142], ["O", 0.5747, 0.5296, 0.4829], ["O", 0.7273, 0.0916, 0.5872], ["Si", 0.2364, 0.4895, 0.6713], ["O", 0.9615, 0.5896, 0.6355], ["O", 0.1953, 0.9675, 0.7186], ["Zr", 0.7455, 0.2583, 0.559], ["O", 0.9602, 0.926, 0.484], ["O", 0.6983, 0.0766, 0.8376], ["O", 0.6327, 0.647, 0.6117], ["O", 0.4349, 0.4645, 0.8674], ["O", 0.1129, 0.4965, 0.6858], ["O", 0.5969, 0.6623, 0.9243], ["O", 0.165, 0.0838, 0.5633], ["O", 0.9412, 0.543, 0.717], ["O", 0.3993, 0.7892, 0.7558], ["O", 0.6657, 0.7608, 0.8559], ["O", 0.7659, 0.5039, 0.5007], ["O", 0.5736, 0.8931, 0.9471], ["O", 0.8733, 0.1869, 0.6981], ["O", 0.5612, 0.3982, 0.7477], ["O", 0.3997, 0.3227, 0.9766], ["Si", 0.2063, 0.8403, 0.6298], ["Si", 0.671, 0.0493, 0.5003], ["Zr", 0.8011, 0.1036, 0.6413], ["O", 0.3088, 0.9073, 0.6426], ["O", 0.6846, 0.1198, 0.91], ["Zr", 0.7044, 0.9202, 0.7561], ["Zr", 0.1888, 0.2701, 0.5489], ["O", 0.0785, 0.1415, 0.6973], ["O", 0.2744, 0.8369, 0.8753], ["O", 0.573, 0.7804, 0.5092], ["O", 0.7478, 0.4728, 0.6246], ["Si", 0.5898, 0.0093, 0.8352], ["O", 0.1453, 0.5974, 0.4761], ["Si", 0.8761, 0.472, 0.5215], ["O", 0.92, 0.7671, 0.6645], ["O", 0.6135, 0.5145, 0.8333], ["O", 0.51, 0.6464, 0.7194], ["Zr", 0.1283, 0.8963, 0.8494]]}, "definitions": "The barrier for holes is the channel's valence edge less the insulator's, and that for electrons is the insulator's conduction edge less the channel's. By our own rule, the glass's valence edge passes over one filled level for every 20 anions, which in oxides usually puts it 0.2 to 0.7 eV under the highest, and with nitrogen can put it further. Its conduction edge passes over up to as many empty levels that are spread over fewer than ten atoms.", "notes_on_the_results": {"caveats": ["The channel has next to no gap in this calculation, and any that the real one has would lower the barrier for electrons."]}, "run_times": ["r²SCAN and HSE06 on the channel's crystal in our DFT code (8 atoms): 296 s on 16 vCPUs (Intel Xeon).", "melt, quench and vibrations of the glass with PET-MAD, 6 runs (108 atoms): 3,154 to 3,234 s each on 4 vCPUs (AMD EPYC).", "r²SCAN relaxation of the glass in our DFT code, 6 runs (108 atoms): 109 to 678 s each on 16 vCPUs (AMD EPYC, Intel Xeon).", "levels of the glass in our DFT code, once with HSE06 and twice with dielectric-dependent PBE0, 6 runs (108 atoms): 219 to 726 s each on 16 vCPUs (AMD EPYC, Intel Xeon).", "melt and quench of the insulator on the channel with PET-MAD, 10 runs (274 atoms): 768 to 1,519 s each on 16 vCPUs (AMD EPYC, Intel Xeon).", "r²SCAN relaxation of the stack in our DFT code, 10 runs (274 atoms): 313 to 685 s each on 16 vCPUs (AMD EPYC, Intel Xeon)."]}